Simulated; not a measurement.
{"formula": "K2CuCl2F2", "space_group": "Cmce", "property": "effective masses", "method": {"name": "r²SCAN without spin–orbit coupling or phonons, as the bare bands' conductivity masses, averaged over each edge's carriers at 300 K", "program": "The DFT code and BoltzTraP2 26.3.1"}, "notes": ["A carrier's mass is the harmonic mean over directions.", "The distance to the next band is the least at one k-point, among the states within 0.1 eV of the edge.", "A density-of-states mass is that of one band with both spins which would hold as many carriers.", "The moments are held in their order, which a real crystal may have lost at 300 K. Another order, even of nearly the same energy, can halve or double a heavy mass.", "Coordinates of k are in the reciprocal axes of the conventional cell.", "The remaining notes are on the crystal's structure and ground state.", "r²SCAN can choose the wrong magnetic order, or give one to a crystal that really has none."], "caution": "Some of these results are doubtful; see the notes after them.", "structure": {"cell": {"a": 14.682, "b": 6.188, "c": 6.188}, "sites": [["K", "8d", 0.3782, 0, 0], ["Cu", "4a", 0, 0, 0], ["Cl", "8d", 0.1578, 0, 0], ["F", "8f", 0, 0.2169, 0.2169]], "relaxed_in": "r²SCAN", "starting_structure": "a calculated one from the Materials Project"}, "values": {"electron_mass_mₑ": 8.5, "electron_masses_by_direction_mₑ": {"along c": 6.8, "along a": 8.4, "along b": 12}, "electron_density_of_states_mass_mₑ": 8.7, "effective_density_of_conduction_states_at_300_K_per_cm3": 6.4e+20, "conduction_bottom_at": "near k = (1, 0.4, 0)", "distance_to_the_next_conduction_band_of_its_spin_eV": 0.0, "distance_to_the_conduction_bottom_of_the_other_spin_eV": 3.46, "hole_mass_mₑ": 5.0, "hole_masses_by_direction_mₑ": {"along c": 3.5, "along b": 3.9, "along a": 20}, "hole_density_of_states_mass_mₑ": 12, "effective_density_of_valence_states_at_300_K_per_cm3": 1e+21, "valence_top_at": "Γ", "distance_to_the_next_valence_band_of_its_spin_eV": 0.0, "distance_to_the_valence_top_of_the_other_spin_eV": 0.11}, "ground_state": {"method": "r²SCAN", "program": "dft", "energy_above_hull_meV_per_atom": 0, "magnetic_order": "ferromagnetic", "kind_of_order_is_decided_in_this_method": false}, "notes_on_the_results": {"notes": ["The gap of these bands, 1.68 eV, is well under HSE06's, 3.89, but HSE06 can overstate the gaps of such compounds, so either may be the nearer.", "The remaining notes are on the crystal's structure and ground state.", "The magnetic order is undecided, since the lowest states are too close to rank with confidence.", "Without a U, the gap in r²SCAN of a compound with moments on an open d shell can be several times too narrow."], "on_the_method": {"known_error": "We have no test on magnets or on bands as narrow as its electrons' and holes', whose masses depend strongly on the functional, and whose real carriers often hop as small polarons."}}, "run_times": {"this_property": ["r²SCAN single point with band energies, 7 runs (14 atoms, 144 k-points, spin-polarised): from 9 s (bands at 2 k-points) to 34 s (bands at 259 k-points) on 16 vCPUs, summing to 2.8 min.", "BoltzTraP2, band interpolation and Boltzmann transport (14 atoms, 8 bands, 595 irreducible k-points): 23 s on 4 vCPUs (AMD EPYC).", "Together these used 47 vCPU-minutes."]}}